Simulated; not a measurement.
{"formula": "CsCuZrS3", "space_group": "Cmcm", "property": "relaxed structure and ground state", "method": {"name": "PBEsol", "program": "dft", "in_general": "The crystal is relaxed with density functional theory in a plane-wave PAW code, using PBEsol, a GGA functional, with spin. DFT starts from a learned potential's guess (PET-MAD or PET-OMat) where that lies near the starting structure, and from the starting structure too where the guess goes far. A few collinear magnetic orders are tried wherever a moment survives, and the relaxation keeps the starting symmetry unless such an order lowers it. All this is at 0 K, for perfectly ordered crystals, without zero-point energy, spin–orbit coupling, a Hubbard U or long-range dispersion forces."}, "values": {"volume_Å3_per_atom": 23.03, "density_g_per_cm3": 4.61, "formation_energy_eV_per_atom": -1.345, "band_gap_eV": 0.56, "least_direct_gap_eV": 0.56, "magnetic_order": "none"}, "structure": {"cell": {"a": 3.732, "b": 15.244, "c": 9.716}, "sites": [["Cs", "4c", 0, 0.2572, 0.25], ["Cu", "4c", 0, 0.5324, 0.25], ["Zr", "4a", 0, 0, 0], ["S", "4c", 0, 0.9432, 0.25], ["S", "8f", 0, 0.3882, 0.5528]], "relaxed_in": "PBEsol", "starting_structure": "a calculated one from the Alexandria database", "before_relaxation": {"space_group": "Cmcm", "cell": {"a": 3.808, "b": 15.649, "c": 9.885}, "sites": [["Cs", "4c", 0, 0.2571, 0.25], ["Cu", "4c", 0, 0.532, 0.25], ["Zr", "4a", 0, 0, 0], ["S", "4c", 0, 0.9441, 0.25], ["S", "8f", 0, 0.3905, 0.5526]]}}, "notes_on_the_results": {"notes": ["Relaxed CsCuZrS₃: space group Cmcm, 12 atoms in the primitive cell, 23.03 Å³ per atom, 4.61 g/cm³", "Neighbours: Cs has 8 S (2 at 3.39, 4 at 3.47 and 2 at 3.56 Å). Cu has 4 S (2 at 2.27 and 2 at 2.31 Å) and 4 Zr at 3.10 Å [CuS₄ tetrahedron, angles 108 to 115°]. Zr has 6 S at 2.58 Å and 4 Cu at 3.10 Å [ZrS₆ octahedron]. S1 has 2 Cu at 2.31 Å (108° apart), 2 Zr at 2.58 Å and 2 Cs at 3.39 Å. S2 has 1 Cu at 2.27 Å, 2 Zr at 2.58 Å and 3 Cs (2 at 3.47 and 1 at 3.56 Å). The shortest Cs–Cs distance is 3.73 Å, Cu–Cu 3.73 Å, Zr–Zr 3.73 Å and Cs–Cu 3.90 Å.", "Formation energy: −1.345 eV per atom, from bcc Cs (space group Im-3m), fcc Cu (space group Fm-3m), hcp Zr (space group P6_3/mmc) and orthorhombic S₈ (space group Fddd).", "Magnetism: no moments survive from a start with parallel spins.", "Band gap (PBEsol): 0.56 eV, direct, at Γ."]}, "run_times": {"this_calculation": ["The learned potential PET-MAD, first guess at the structure, which DFT may not use (12 atoms): 10 s on 4 vCPUs (Intel Xeon).", "PBEsol single point, 3 runs (12 atoms): from 8 s (48 k-points, spin-polarised) to 19 s (160 k-points) on 4 vCPUs, summing to 43 s.", "PBEsol relaxation (12 atoms, 81 k-points, 6 steps): 21 s on 4 vCPUs (Intel Xeon).", "PBEsol single point with band energies (12 atoms, 80 k-points, bands at 118 k-points): 8 s on 16 vCPUs (AMD EPYC).", "PBEsol single point with band energies (12 atoms, 80 k-points, bands at 4 k-points): 15 s on 4 vCPUs (Intel Xeon).", "Together these used 8.1 vCPU-minutes."]}}